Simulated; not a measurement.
{"title": "A matched pair for the selective deposition of Mo: MoO₂(acac)₂, with no inhibitor, on Pt(111) and on Si₃N₄", "precursor": "MoO₂(acac)₂ [bis(acetylacetonato)dioxomolybdenum]", "co-reactant": "H₂ [hydrogen]", "series": ["Selective deposition: MoO₂(acac)₂ [bis(acetylacetonato)dioxomolybdenum], with no inhibitor, on two surfaces. The first is each member in turn, and the second is amorphous Si₃N₄ with 4.3 NH₂ and 4.3 NH per nm²"], "method": "Plane-wave PAW DFT, on periodic slabs. Learned potentials quenched any glass and proposed the poses and paths, and r²SCAN+rVV10 refined the lowest, so it gives the structures, bond lengths and charges. The other functionals' energies are single points on those structures, with hybrids only where the slab has a gap. A lower pose or path may exist, and only a few sorts of first reaction were searched.", "known_errors": "Such calculations failed our test of whether they predict a measured selectivity. A kinetic rule, which we fixed beforehand, turned their energies into a call of growth on one surface, on the other, or with no selectivity. It was right for 22 of 50 published cases (44%), where always saying “no selectivity” is right for 25. Of the 25 selective cases it got 6 and had 3 backwards, and it called 9 of the other 25 selective. Where all the functionals agreed it was right for 19 of 38. On 24 further cases it got 11, as does that same guess. This tests the slabs, the energies and that rule together, and says nothing of any one energy's accuracy. The simpler comparisons of rates that are given here weren't tested themselves, and neither they nor the methods' agreement should be read as a forecast of whether or where a film grows. Each surface is one small, ideal patch, which is taken to stay as it is. A rate is that of the most reactive site that was found, however scarce, so a face with few such sites can seem as reactive as one with many. Steps, grain boundaries, dirt, later reactions, the precursor's decomposition in the gas and the growth of nuclei are left out, so a ratio of first steps' rates isn't a film's selectivity. This method's transition states missed our check against measurements: r²SCAN+rVV10 put 18 of 19, mostly of small molecules on silicon and metals, lower against the gas than experiments do, and was off by 0.38 eV on average (76% of their mean size, or 3.7 decades in a rate at 250 °C), and rev-vdW-DF2 by 0.30 eV (59%). A second check judged r²SCAN+rVV10's mean errors by pass marks that we fixed beforehand. Its measurements are mostly of small molecules, and its desorptions mostly of weakly bound ones, near 200 K. The 55 free-energy barriers to desorption from metals were 22% off, mostly too high, which passes, but is no better than guessing one value for all (rev-vdW-DF2 was 30% off, mostly too low, and misses). Without Au and Ag r²SCAN+rVV10's error is 32%, which would miss. The 31 on bare oxides and graphite were 18% off, which passes (rev-vdW-DF2 was 29% off, and misses). The 20 prefactors of desorption were 1.5 decades off, mostly too high, which only just passes, but is no better than guessing one value for all. The 16 free-energy barriers to a first reaction on metals were 26% off, mostly too low, which misses (rev-vdW-DF2 was 26% off, mostly too low, and misses). The 14 free-energy barriers to a layer's decomposition on metals were 51% off, mostly too high, which misses, and is no better than guessing one value for all (rev-vdW-DF2 was 50% off, and misses). The worst was four times too high, in a perfect layer that left its fragments no free site, and 3 more layers gave no value. The 10 chances that a precursor reacts at a collision were 4.2 decades off, too high in 8, which misses, and is no better than guessing one value for all (rev-vdW-DF2 was 4.0 decades off, too high in 8, and misses). About half of those references are our estimates from the dose that saturates a face, whereas the calculation is for its best site. The 12 chances that H₂ or CH₄ reacts at a collision with a metal were 1.6 decades off, too high in 12, which passes (rev-vdW-DF2 was 1.0 decades off, too high in 10, and passes). The 43 full layers' densities were 27% off, which misses. On metals the outcome was right for 42 of 43 molecules that react on heating, and 18 of 27 that leave whole, which misses. Another 5 of its slowest cases hadn't ended. No rate was checked for a precursor of Mo, Ru or Hf, on a native oxide, or for any precursor on a layer. The Si₃N₄ slab isn't in its lowest form. The values here count from the slab as it was prepared, unless they say otherwise.", "definitions": "Energies are electronic ones, in eV, with no zero-point term. A binding energy, a top and a reaction energy count from the surface and the molecule apart, and are negative where they lie lower. A reaction's top is its highest saddle, or what stands in for one, and its products may lie higher still. Its barrier is that top above the whole molecule's bound state, as it's given. No barrier was searched between that state and the gas or a path's start, so the desorption barrier is taken as the binding's size. A reaction's values are those of the site where its path was followed, and its product may lie lower at another. A table of the fastest reaction's rates takes each method's own fastest at each temperature. A star marks what is bound to the surface, and ·H a molecule or ligand that has taken up a hydrogen.", "rates": {"about": "Rates are by transition-state theory, from each named method's energies on r²SCAN+rVV10's structures, with a value for each temperature. The spread is the range of the methods' logarithms. rev-vdW-DF2 and optB88-vdW are close kin, so their agreement shows little. Gases are ideal, with their translation, rigid rotation, symmetry number and spin. Calculated vibrations are r²SCAN+rVV10's harmonic ones, of the whole molecule and of the surface's light atoms that it engages. A small imaginary one counts as real, and any under 50 cm⁻¹ is raised to that. Estimated vibrations come from a rule of ours, which turns a gas's rigid motions into soft vibrations and is fitted to calculated ones, so their prefactors are only typical ones. On 919 calculated states, most of them outside that fit, it misses the free energy's thermal part by 12% on average (about 13-fold in a rate at 280 °C), and by far more with bulky ligands, so it's shifted to match a like calculated state where there is one. Where H₂ meets a precursor's fragment, the estimate for a top or an added product is instead the median of the like calculated ones, which misses those by 7% on average. Every site is taken to cover 0.2 nm², to match the calculated one, to ignore its neighbours and to trap each molecule that strikes it while it's empty. Desorption follows from that by detailed balance. “At once” marks a constant over kT/h, about 10¹³ s⁻¹, where this theory fails and no spread is given. A reaction's rate is how fast an unreacted site is converted for good, if that were its only reaction. A product can fall back until its by-product leaves, or until a further step uses it up, which is assumed to take a second. Only the time that a site spends unreacted is counted, so a rate can exceed that step's. A reaction with no barrier, whose product lies below the bound molecule, is taken straight from the gas, with no wait as that molecule, so its rate is an upper limit. An H atom that splits off an arriving molecule on a metal is assumed not to return. The rate includes the wait for a molecule, so it can't exceed the collisions, and methods that all reach that limit may still differ on the barrier. Tunnelling, other conformers and a weakly bound molecule's free gliding are left out, so the spread isn't the whole error. These are single steps on an ideal face, and not rates of growth.", "celsius": [150, 250, 350], "pressures_Pa": {"precursor": 10, "co-reactant": 100}}, "surfaces": {"Pt(111)": {"is": "bare Pt(111)", "work_function_eV": {"r²SCAN+rVV10": 5.81}}, "Si₃N₄": {"is": "amorphous Si₃N₄ with 4.3 NH₂ and 4.3 NH per nm²", "note": "This is one patch of 1.2 nm² of one glass, whose sites differ from each other and from other patches'. Its top has tetrahedra that share an edge, which may be unusually reactive.", "slab's_band_edges_from_the_vacuum_eV": {"r²SCAN+rVV10": {"highest_filled": -4.53, "lowest_empty": -0.76}, "HSE06-D3(BJ)": {"highest_filled": -5.15, "lowest_empty": -0.75}}}}, "precursor_on_the_clean_surfaces": {"Pt(111)": {"cell": "1.67 nm², 100 atoms before the gas, 3×3 k-points and 570 eV", "whole_molecule": {"held_by": "5 bonds between its C and the face's Pt and 2 bonds between its O and the face's Pt", "shortest_distances_Å": {"its C to the face's Pt": 2.1, "its O to the face's Pt": 2.09}, "its_most_stretched_bond": "C–O, by 10%", "bader_charge_of_the_bound_molecule_e": -0.3, "binding_energy_eV": {"r²SCAN+rVV10": -2.63, "rev-vdW-DF2": -1.75, "optB88-vdW": -1.72, "spread": "0.91 eV (35%)"}, "vibrations": "calculated", "desorption": {"log10_prefactor_per_second_at_250_C": 23.8, "log10_rate_constant_per_second": {"r²SCAN+rVV10": [-7.9, -1.8, 2.3], "rev-vdW-DF2": [2.5, 6.6, 9.3], "optB88-vdW": [2.9, 6.9, 9.6], "spread": [10.8, 8.7, 7.3]}}}, "fastest_reaction_by_r²SCAN+rVV10_at_250_C": {"equation": "MoO₂(acac)₂ → C₁₀H₁₃MoO₆* + H*, by C–H scission", "sort": "scission of one of its C–H bonds", "lengths_at_its_top_Å": {"C–H, parting": 1.35}, "bader_charge_of_the_gas's_atoms_at_its_end_e": -0.15, "barrier_eV": {"r²SCAN+rVV10": 0.92, "rev-vdW-DF2": 0.74, "optB88-vdW": 0.71, "spread": "0.21 eV (23%)"}, "top_eV": {"r²SCAN+rVV10": -1.71, "rev-vdW-DF2": -1.01, "optB88-vdW": -1.01, "spread": "0.70 eV (41%)"}, "reaction_energy_eV": {"r²SCAN+rVV10": -2.79, "rev-vdW-DF2": -2.01, "optB88-vdW": -2.04, "spread": "0.78 eV (28%)"}, "vibrations": "calculated", "log10_prefactor_per_second_at_250_C": 15.4}, "log10_rate_of_the_fastest_reaction_per_site_per_second": {"r²SCAN+rVV10": [4.1, 4.1, 4.1], "rev-vdW-DF2": [4.2, 4.1, 4.0], "optB88-vdW": [4.2, 4.1, 4.0], "spread": [0.1, 0.0, 0.1]}, "other_reactions": [{"equation": "MoO₂(acac)₂ → MoO(acac)₂* + O*", "doubts": ["Some of these results are doubtful; see the notes after them."], "r²SCAN+rVV10": {"top_eV": -1.41, "reaction_energy_eV": -1.93}, "notes_on_the_results": {"doubts": ["At 250 °C its product mostly falls back.", "Its saddle is DFT's version of a proposed path's top, and wasn't joined to the reactants and the product, so a higher one may lie on the way."]}}, {"equation": "MoO₂(acac)₂ → MoO₂(acac)* + acac*", "doubts": ["Its top is the highest structure on the lowest way through all that DFT's search calculated, and may be no true saddle.", "Some of these results are doubtful; see the notes after them."], "r²SCAN+rVV10": {"top_eV": -1.86, "reaction_energy_eV": -2.32}, "notes_on_the_results": {"doubts": ["At 250 °C its product mostly falls back.", "A stretch of that way, between two like minima, has no located saddle, and a higher one may lie there."]}}]}, "Si₃N₄": {"cell": "2.33 nm², 210 atoms before the gas, 1×1 k-points and 540 eV", "doubts": ["Some of these results are doubtful; see the notes after them."], "whole_molecule": {"held_by": "1 hydrogen bond between its O and the face's H", "shortest_distances_Å": {"its O to the face's H": 2.16}, "bader_charge_of_the_bound_molecule_e": -0.04, "binding_energy_eV": {"r²SCAN+rVV10": -1.21, "rev-vdW-DF2": -1.01, "optB88-vdW": -1.36, "HSE06-D3(BJ)": -1.36, "spread": "0.35 eV (29%)"}, "vibrations": "calculated", "desorption": {"log10_prefactor_per_second_at_250_C": 19.5, "log10_rate_constant_per_second": {"r²SCAN+rVV10": [6.3, 8.9, 10.6], "rev-vdW-DF2": [8.6, 10.7, 12.1], "optB88-vdW": [4.5, 7.4, 9.3], "HSE06-D3(BJ)": [4.5, 7.4, 9.3], "spread": [4.1, 3.3, 2.8]}}}, "fastest_reaction_by_r²SCAN+rVV10_at_250_C": {"equation": "N–H* + MoO₂(acac)₂ → N–MoO₂(acac)* + Hacac", "doubts": ["Some of these results are doubtful; see the notes after them."], "sort": "exchange of its acac with the face's N–H", "lengths_at_its_top_Å": {"N–H, parting": 1.5, "H–O, forming": 1.1, "Mo–N, forming": 2.06}, "barrier_eV": {"r²SCAN+rVV10": 0.72, "rev-vdW-DF2": 0.68, "optB88-vdW": 0.71, "HSE06-D3(BJ)": 0.66, "spread": "0.06 eV (8%)"}, "top_eV": {"r²SCAN+rVV10": -0.49, "rev-vdW-DF2": -0.33, "optB88-vdW": -0.65, "HSE06-D3(BJ)": -0.7, "ωB97M-V": -0.49, "spread": "0.37 eV (76%)"}, "reaction_energy_with_the_by_product_in_the_gas_eV": {"r²SCAN+rVV10": -0.03, "rev-vdW-DF2": -0.05, "optB88-vdW": -0.16, "HSE06-D3(BJ)": -0.38, "ωB97M-V": -0.02, "spread": "0.36 eV"}, "the_same_with_the_product_settled_to_a_lower_form_which_the_rates_do_not_use_eV": {"r²SCAN+rVV10": -0.21, "rev-vdW-DF2": -0.21, "optB88-vdW": -0.33, "HSE06-D3(BJ)": -0.59, "ωB97M-V": -0.25, "spread": "0.38 eV (181%)"}, "desorption_barrier_of_the_by_product_eV": {"r²SCAN+rVV10": 0.81, "rev-vdW-DF2": 0.62, "optB88-vdW": 0.84, "HSE06-D3(BJ)": 0.69, "ωB97M-V": 0.86, "spread": "0.24 eV (30%)"}, "vibrations": "calculated", "log10_prefactor_per_second_at_250_C": 12.6, "notes_on_the_results": {"doubts": ["Another proposed path, which might be lower, came to nothing in DFT."]}}, "log10_rate_of_the_fastest_reaction_per_site_per_second": {"r²SCAN+rVV10": [3.0, 1.9, 1.1], "rev-vdW-DF2": [1.2, 0.4, -0.2], "optB88-vdW": [4.0, 3.3, 2.4], "HSE06-D3(BJ)": [4.1, 3.7, 2.8], "spread": [2.9, 3.3, 3.0]}, "other_reactions": [{"equation": "N–H* + MoO₂(acac)₂ → N–MoO(OH)(acac)₂*", "doubts": ["Some of these results are doubtful; see the notes after them."], "r²SCAN+rVV10": {"top_eV": -0.32, "reaction_energy_eV": -0.7}, "notes_on_the_results": {"doubts": ["At 250 °C its product mostly falls back.", "Its reaction energy is that of a lower form of the product, to which no way was calculated."]}}], "notes_on_the_results": {"doubts": ["D3's coefficients for Mo switch near these structures, by a step of about 0.13 eV for each such atom, so HSE06-D3(BJ)'s values are less sure."]}}}, "co_reactant_on_the_clean_surface": {"Pt(111)": {"cell": "1.07 nm², 64 atoms before the gas, 3×3 k-points and 570 eV", "doubts": ["Some of these results are doubtful; see the notes after them."], "whole_molecule": {"held_by": "no bond or hydrogen bond, going by distances", "shortest_distances_Å": {"its H to the face's Pt": 2.55}, "bader_charge_of_the_bound_molecule_e": -0.01, "binding_energy_eV": {"r²SCAN+rVV10": -0.08, "rev-vdW-DF2": -0.05, "optB88-vdW": -0.07, "spread": "0.03 eV"}, "vibrations": "calculated", "desorption": {"log10_prefactor_per_second_at_250_C": 11.1, "log10_rate_constant_per_second": {"r²SCAN+rVV10": [11.1, 11.1, 11.1], "rev-vdW-DF2": [11.4, 11.4, 11.3], "optB88-vdW": [11.2, 11.2, 11.2], "spread": [0.3, 0.3, 0.2]}}}, "fastest_reaction_by_r²SCAN+rVV10_at_250_C": {"equation": "H₂ → H* + H* (one of its paths)", "doubts": ["Some of these results are doubtful; see the notes after them."], "sort": "a reaction in which its H–H bond parts", "bader_charge_of_the_gas's_atoms_at_its_end_e": -0.01, "reaction_energy_eV": {"r²SCAN+rVV10": -1.05, "rev-vdW-DF2": -0.78, "optB88-vdW": -0.69, "spread": "0.36 eV (34%)"}, "vibrations": "calculated", "notes_on_the_results": {"doubts": ["No barrier was found on the path to its product. By r²SCAN+rVV10 at 250 °C its H could return within a second, so its rate holds only if that H is carried off."]}}, "log10_rate_of_the_fastest_reaction_per_site_per_second": {"r²SCAN+rVV10": [6.3, 6.2, 6.2], "rev-vdW-DF2": [6.3, 6.2, 6.2], "optB88-vdW": [6.3, 6.2, 6.2], "spread": [0.0, 0.0, 0.0]}, "other_reactions": [{"equation": "H₂ → H* + H* (one of its paths)", "doubts": ["Some of these results are doubtful; see the notes after them."], "r²SCAN+rVV10": {"top_eV": -0.06, "reaction_energy_eV": -1.05}, "notes_on_the_results": {"doubts": ["Its saddle is very loose, or another motion's."]}}], "notes_on_the_results": {"doubts": ["The program warned of the electronic state or energy of the bound molecule (unconfirmed nonmagnetic state)."]}}}, "co_reactant_on_what_the_precursor_leaves_at_250_C": {"Si₃N₄": {"the_fragment": "It's the product of N–H* + MoO₂(acac)₂ → N–MoO₂(acac)* + Hacac. The fragment is taken as given. By r²SCAN+rVV10 at 250 °C and 10 Pa it forms at 10^1.9 s⁻¹ for each site. That first reaction has doubts of its own. An atom that is called the face's may be the fragment's.", "cell": "2.33 nm², 226 atoms before the gas, 1×1 k-points and 540 eV", "whole_molecule": {"held_by": "no bond or hydrogen bond, going by distances", "shortest_distances_Å": {"its H to the face's N": 2.73}, "bader_charge_of_the_bound_molecule_e": -0.01, "binding_energy_eV": {"r²SCAN+rVV10": -0.07, "rev-vdW-DF2": -0.06, "optB88-vdW": -0.09, "HSE06-D3(BJ)": -0.08, "ωB97M-V": -0.08, "spread": "0.03 eV"}, "vibrations": "calculated", "desorption": {"log10_rate_constant_per_second": {"r²SCAN+rVV10": ["at once", "at once", "at once"], "rev-vdW-DF2": ["at once", "at once", "at once"], "optB88-vdW": ["at once", "at once", "at once"], "HSE06-D3(BJ)": ["at once", "at once", "at once"], "ωB97M-V": ["at once", "at once", "at once"]}}}, "fastest_reaction_by_r²SCAN+rVV10_at_250_C": {"equation": "MoO₂(acac)* + H₂ → MoHO₂* + Hacac", "sort": "transfer of its hydrogen to the fragment's acac", "lengths_at_its_top_Å": {"H–H, parting": 0.94, "H–O, forming": 1.29, "Mo–H, forming": 1.92}, "barrier_eV": {"r²SCAN+rVV10": 1.35, "rev-vdW-DF2": 1.3, "optB88-vdW": 1.36, "HSE06-D3(BJ)": 1.35, "ωB97M-V": 1.52, "spread": "0.22 eV (16%)"}, "top_eV": {"r²SCAN+rVV10": 1.28, "rev-vdW-DF2": 1.24, "optB88-vdW": 1.28, "HSE06-D3(BJ)": 1.27, "ωB97M-V": 1.44, "spread": "0.20 eV (16%)"}, "reaction_energy_with_the_by_product_in_the_gas_eV": {"r²SCAN+rVV10": 1.28, "rev-vdW-DF2": 1.13, "optB88-vdW": 1.38, "HSE06-D3(BJ)": 1.12, "ωB97M-V": 1.2, "spread": "0.26 eV (20%)"}, "desorption_barrier_of_the_by_product_eV": {"r²SCAN+rVV10": 0.21, "rev-vdW-DF2": 0.07, "optB88-vdW": 0.29, "HSE06-D3(BJ)": 0.15, "ωB97M-V": 0.17, "spread": "0.22 eV (105%)"}, "vibrations": "calculated", "log10_prefactor_per_second_at_250_C": 10.8}, "log10_rate_of_the_fastest_reaction_per_site_per_second": {"r²SCAN+rVV10": [-12.2, -9.2, -7.2], "rev-vdW-DF2": [-11.8, -8.9, -6.9], "optB88-vdW": [-12.2, -9.2, -7.2], "HSE06-D3(BJ)": [-12.1, -9.1, -7.1], "ωB97M-V": [-14.2, -10.8, -8.5], "spread": [2.4, 1.9, 1.6]}, "other_reactions": [{"equation": "MoO₂(acac)* + H₂ → MoHO(OH)(acac)*", "r²SCAN+rVV10": {"top_eV": 1.42, "reaction_energy_eV": 0.31}, "notes_on_the_results": {"doubts": ["At 250 °C its product mostly falls back."]}}]}}, "comparison": {"about": "These are calculated steps on ideal slabs, and no forecast of whether or where a film grows, even where the methods agree. A rule that we built on such steps called 22 of 50 published cases of selective deposition rightly (44%), where always saying “no selectivity” gets 25. What follows comes from the same states as the rates above. The precursor's uptake is how often an empty site gains it for at least a second. Where the bound molecule stays that long, every collision is assumed to count, less any that a calculated saddle before that state turns back. Otherwise it's the collisions times the chance of its likeliest reaction that leaves its central atom there. It has a range where a product can fall back or carry that atom off, or where the whole molecule, if it ignored its neighbours, would fill most sites but leaves within a second, as the further step that uses that state up takes a second or no time. Where r²SCAN+rVV10 has a by-product leave within that second, its calculated exit is the further step, and gives no range.", "log10_of_the_precursor's_uptake_on_Pt(111)_over_that_on_Si₃N₄": {"r²SCAN+rVV10": [1.2, 2.2, 3.0], "rev-vdW-DF2": [3.0, 3.8, 4.2], "optB88-vdW": [0.1, 0.8, 1.6], "spread": [2.9, 3.0, 2.6]}, "at_250_C": "By r²SCAN+rVV10, on Pt(111) the precursor binds by 2.6 eV and stays, and is assumed to be taken up at every collision, which is an upper limit, as any barrier on its way in is left out. On Si₃N₄ the precursor is taken up by reacting (N–H* + MoO₂(acac)₂ → N–MoO₂(acac)* + Hacac), at about 10^2 s⁻¹. On Si₃N₄ that reaction may have an easier way than the one that is given, so the rate may be too low. Its calculated uptake is at least tenfold faster on Pt(111) by r²SCAN+rVV10 and rev-vdW-DF2, but within tenfold on the two by optB88-vdW. It's over 1 s⁻¹ on both by all 3 methods."}, "run_times": {"about": "Measured hours of all the calculations that this pair draws on, most of which other records share. A card is a GPU.", "programs": ["dft", "dft", "PET-MAD-S 1.6.0", "dft-python", "simple-dftd3 1.7"], "r²SCAN+rVV10": {"core_hours": 3941.7}, "rev-vdW-DF2": {"core_hours": 284.05}, "optB88-vdW": {"core_hours": 248.33}, "HSE06-D3(BJ)": {"core_hours": 60.22, "card_hours": 0.01}, "ωB97M-V": {"core_hours": 353.61, "card_hours": 0.01}, "searches, and other runs": {"core_hours": 761.7, "card_hours": 0.26}}}